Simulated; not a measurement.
{"formula": "Pt2Cu3Au", "space_group": "P4/mmm", "property": "electric field gradients and quadrupole couplings", "method": {"name": "r²SCAN", "program": "dft", "known_error": "These runs use's own PAW data, which differ from the ground state's."}, "notes": ["The gradients are for atoms at rest. Vzz is the tensor's principal value of largest size. A coupling is the size of eQVzz/h, for the isotope's tabulated quadrupole moment Q (Stone, IAEA, INDC(NDS)-0833, 2021). A site's number counts its element's sites in the structure's order.", "Spin–orbit coupling is left out, which can move the gradients at and beside Pt and Au. In our tests it moved some heavy elements' by next to nothing, and Bi's in Bi₂Se₃ by over half.", "At Pt, Cu1 and Cu2, a coarser mesh of k-points may change the gradient by up to a quarter, or by 0.04 × 10²¹ V/m² where it is small.", "We haven't compared a gradient at Pt with measurement, so the known error doesn't cover it."], "values": {"sites": {"Pt": {"Vzz_1e21_V_per_m2": 4.59, "asymmetry": 0.0}, "Cu1": {"Vzz_1e21_V_per_m2": -0.84, "asymmetry": 0.0, "isotope": "63Cu", "quadrupole_coupling_size_MHz": 4.46, "highest_NQR_line_MHz": 2.23}, "Cu2": {"Vzz_1e21_V_per_m2": -0.08, "asymmetry": 0.0, "isotope": "63Cu", "quadrupole_coupling_size_MHz": 0.405, "highest_NQR_line_MHz": 0.203}, "Au": {"Vzz_1e21_V_per_m2": 7.84, "asymmetry": 0.0, "Vzz_axis": "along c", "isotope": "197Au", "quadrupole_coupling_size_MHz": 104, "highest_NQR_line_MHz": 51.9}}}, "structure": {"cell": {"a": 2.794, "c": 10.598}, "sites": [["Pt", "2g", 0, 0, 0.1638], ["Cu", "1c", 0.5, 0.5, 0], ["Cu", "2h", 0.5, 0.5, 0.3263], ["Au", "1b", 0, 0, 0.5]], "relaxed_in": "r²SCAN", "starting_structure": "a calculated one from the Alexandria database"}, "ground_state": {"method": "r²SCAN", "program": "dft", "energy_above_hull_meV_per_atom": 10, "magnetic_order": "none"}, "notes_on_the_results": {"notes": ["By Löwdin's projections in the DFT code, Au's d orbitals hold 9.75 electrons, and dxy + dx²−y² − (dxz + dyz)/2 − dz² is −0.02, with z along the axis of Vzz. These counts move charge from anions to cations, so they compare only between sites with like neighbours, and to about 0.03 electron. A positive imbalance makes Vzz more positive, but uneven p orbitals, which aren't counted, often outweigh it.", "The gradient at Pt is what is left of large parts that cancel.", "The gradient at Au is less sure than the known error says. Those of linear gold(I) were 11 to 38% too small, and those of square-planar gold(III) up to 1.9 mm/s off, most of all where the measured one is near zero."]}, "run_times": {"this_property": ["r²SCAN single point with electric field gradients (6 atoms, 4,840 k-points): 53 s on 4 vCPUs (Intel Xeon).", "r²SCAN single point with electric field gradients on a coarser k-mesh as a check (6 atoms, 2,312 k-points): 38 s on 4 vCPUs (Intel Xeon).", "r²SCAN single point (6 atoms, 1,014 k-points): 20 s on 4 vCPUs (AMD EPYC).", "Together these used 7.4 vCPU-minutes."]}}